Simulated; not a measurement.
{"formula": "Ti2CS", "space_group": "P6_3/mmc", "property": "relaxed structure and ground state", "method": {"name": "B3LYP", "program": "dft", "in_general": "The crystal is relaxed with density functional theory in a plane-wave PAW code, using B3LYP, a hybrid functional that was fitted to molecules, with a fifth of exact exchange, with spin. DFT starts from a learned potential's guess (PET-MAD or PET-OMat) where that lies near the starting structure, and from the starting structure too where the guess goes far. A few collinear magnetic orders are tried wherever a moment survives, and the relaxation keeps the starting symmetry unless such an order lowers it. All this is at 0 K, for perfectly ordered crystals, without zero-point energy, spin–orbit coupling, a Hubbard U or long-range dispersion forces. Here r²SCAN relaxes each crystal first and searches its magnetic orders. B3LYP then relaxes it again on a coarser k-mesh, and its energy is corrected to the usual mesh by the change that r²SCAN shows between the two. In HSE06, where we tested it, that leaves an error of about 2 meV per atom in an insulator, and up to 20 in a metal. Where both functionals give a crystal no moments and a gap of over 0.15 eV, and r²SCAN shows that the coarser mesh displaces its structure, that is corrected in the same way."}, "structure": {"cell": {"a": 3.222, "c": 11.284}, "sites": [["Ti", "4f", "1/3", "2/3", 0.5977], ["C", "2a", 0, 0, 0], ["S", "2c", "1/3", "2/3", 0.25]], "relaxed_in": "B3LYP", "starting_structure": "a measured one from the Crystallography Open Database", "before_relaxation": {"space_group": "P6_3/mmc", "cell": {"a": 3.21, "c": 11.2}, "sites": [["Ti", "4f", "1/3", "2/3", 0.599], ["C", "2a", 0, 0, 0], ["S", "2c", "1/3", "2/3", 0.25]]}}, "values": {"volume_Å3_per_atom": 12.68, "density_g_per_cm3": 4.58, "band_gap_eV": 0.0, "magnetic_order": "none"}, "measured": ["Measured at an unlisted temperature: a = 3.210 Å and c = 11.200 Å (Wyckoff, Crystal Structures, volume 1, 1963; COD 9008971). The relaxed volume is 1.5% larger. In the measured cell, the relaxed fractional coordinates put every atom within 0.02 Å of its measured place."], "notes_on_the_results": {"notes": ["Relaxed Ti₂CS: space group P6_3/mmc, 8 atoms in the primitive cell, 12.68 Å³ per atom, 4.58 g/cm³", "Neighbours: Ti has 3 C at 2.16 Å, 3 S at 2.53 Å and 10 Ti (3 at 2.88, 6 at 3.22 and 1 at 3.44 Å) [TiC₃S₃ octahedron, angles 79 to 96°]. C has 6 Ti at 2.16 Å. S has 6 Ti at 2.53 Å.", "Formation energy: −1.327 eV per atom, from hcp Ti (space group P6_3/mmc), graphite (space group P6_3/mmc) and orthorhombic S₈ (space group Fddd).", "Magnetism: no moments. No lower state with moments came from a search in r²SCAN, or from a start with high spins in B3LYP.", "r²SCAN had relaxed the crystal to 12.46 Å³ per atom.", "Band gap (B3LYP): none, as the valence and conduction bands overlap, by at least 1.07 eV."]}, "run_times": {"this_calculation": ["r²SCAN single point, 7 runs (8 atoms): from 8 s (484 k-points, light settings) to 18 s (484 k-points, spin-polarised, light settings) on 4 vCPUs (Intel Xeon), summing to 90 s.", "r²SCAN relaxation (8 atoms, 576 k-points, 6 steps): 28 s on 4 vCPUs (Intel Xeon).", "B3LYP single point, 6 runs (8 atoms): from 19 s (243 k-points) to 81 s (192 k-points, spin-polarised) on 16 vCPUs, summing to 4.3 min.", "PBEsol+U single point (8 atoms, 50 k-points, spin-polarised): 11 s on 4 vCPUs (Intel Xeon).", "B3LYP relaxation (8 atoms, 192 k-points, 9 steps): 60 s on 16 vCPUs (Intel Xeon).", "r²SCAN single point with band energies (8 atoms, 576 k-points, bands at 184 k-points): 19 s on 4 vCPUs (Intel Xeon).", "Together these used 95 vCPU-minutes."]}}